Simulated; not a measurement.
{"formula": "YAg2ScS4", "space_group": "P2/m", "property": "infrared spectrum", "method": {"name": "r²SCAN, from the harmonic vibrations at Γ and the Born charges", "program": "dft", "known_error": "In our tests of r²SCAN on 200 measured infrared and Raman lines of 41 crystals, half of the frequencies were within 1.6% and nine in ten within 7%, soft ones worst, but no intensity was compared with a measurement."}, "notes": ["By symmetry, the optical modes are 4Ag + 2Bg, seen in Raman spectra alone; and 5Au + 10Bu, seen in infrared spectra alone.", "Only a few kinds of bond are examined in naming a mode's motion, so it may also stretch others.", "The lines are at their harmonic, transverse frequencies, and a negative one is imaginary. Stability away from Γ wasn't calculated. Intensities are areas, averaged over directions and for a mole of the formula as it's written. A relative one has the largest as 100, and is null where symmetry forbids the line. Brackets give the direction of the field that is absorbed. Only the main shares of the kinetic energy are given.", "The remaining notes are on the crystal's structure and ground state.", "r²SCAN puts Cu's and Ag's filled d levels too high, so such a compound's gap is typically 0.6 to 1.1 eV too narrow, and can close."], "caution": "Some of these results are doubtful; see the notes after them.", "structure": {"cell": {"a": 6.747, "b": 3.89, "c": 6.716, "beta": 111.45}, "sites": [["Ag", "1a", 0, 0, 0], ["Ag", "1e", 0.5, 0.5, 0], ["Y", "1f", 0, 0.5, 0.5], ["Sc", "1g", 0.5, 0, 0.5], ["S", "2m", 0.2641, 0, 0.7333], ["S", "2n", 0.2598, 0.5, 0.269]], "relaxed_in": "r²SCAN", "starting_structure": "a calculated one from the Alexandria database"}, "values": {"infrared_active_lines": 15, "strongest_line_cm-1": null, "as_calculated_for_the_unstable_structure": {"strongest_line_cm-1": 167, "its_intensity_km_per_mol": 1421, "total_intensity_km_per_mol": 4407, "highest_polar_longitudinal_frequency_cm-1": 331, "lines": [{"frequency_cm-1": -22, "symmetry": "Bu (⊥ b)", "relative_intensity": 6, "raman_active": false, "kinetic_energy": "Ag 58%, S 23%"}, {"frequency_cm-1": 27, "symmetry": "Bu (⊥ b)", "relative_intensity": 0, "raman_active": false, "kinetic_energy": "Ag 86%"}, {"frequency_cm-1": 36, "symmetry": "Au (∥ b)", "relative_intensity": 0, "raman_active": false, "kinetic_energy": "Ag 92%"}, {"frequency_cm-1": 45, "symmetry": "Bu (⊥ b)", "relative_intensity": 0, "raman_active": false, "kinetic_energy": "Ag 88%"}, {"frequency_cm-1": 59, "symmetry": "Au (∥ b)", "relative_intensity": 3, "raman_active": false, "kinetic_energy": "Ag 58%, S 20%"}, {"frequency_cm-1": 83, "symmetry": "Bu (⊥ b)", "relative_intensity": 7, "raman_active": false, "kinetic_energy": "Ag 52%, S 30%"}, {"frequency_cm-1": 92, "symmetry": "Bu (⊥ b)", "relative_intensity": 0, "raman_active": false, "kinetic_energy": "Y 45%, Sc 23%, Ag 20%"}, {"frequency_cm-1": 115, "symmetry": "Au (∥ b)", "relative_intensity": 0, "raman_active": false, "kinetic_energy": "Y 41%, Sc 38%, S 17%"}, {"frequency_cm-1": 164, "symmetry": "Bg", "relative_intensity": null, "raman_active": true, "kinetic_energy": "S 100%", "motion": "stretches Sc–S"}, {"frequency_cm-1": 165, "symmetry": "Bu (⊥ b)", "relative_intensity": 52, "raman_active": false, "kinetic_energy": "S 57%, Y 41%"}, {"frequency_cm-1": 167, "symmetry": "Au (∥ b)", "relative_intensity": 100, "raman_active": false, "kinetic_energy": "S 52%, Sc 41%", "motion": "stretches Sc–S"}, {"frequency_cm-1": 178, "symmetry": "Ag", "relative_intensity": null, "raman_active": true, "kinetic_energy": "S 100%", "motion": "stretches Sc–S"}, {"frequency_cm-1": 209, "symmetry": "Bu (⊥ b)", "relative_intensity": 60, "raman_active": false, "kinetic_energy": "S 51%, Sc 46%", "motion": "stretches Sc–S and Y–S"}, {"frequency_cm-1": 215, "symmetry": "Ag", "relative_intensity": null, "raman_active": true, "kinetic_energy": "S 100%", "motion": "stretches Y–S"}, {"frequency_cm-1": 223, "symmetry": "Bg", "relative_intensity": null, "raman_active": true, "kinetic_energy": "S 100%", "motion": "stretches Y–S"}, {"frequency_cm-1": 228, "symmetry": "Au (∥ b)", "relative_intensity": 21, "raman_active": false, "kinetic_energy": "S 81%, Y 18%", "motion": "stretches Y–S"}, {"frequency_cm-1": 250, "symmetry": "Bu (⊥ b)", "relative_intensity": 10, "raman_active": false, "kinetic_energy": "S 63%, Sc 34%", "motion": "stretches Sc–S"}, {"frequency_cm-1": 270, "symmetry": "Bu (⊥ b)", "relative_intensity": 45, "raman_active": false, "kinetic_energy": "S 56%, Sc 23%, Y 21%", "motion": "stretches Y–S"}, {"frequency_cm-1": 273, "symmetry": "Bu (⊥ b)", "relative_intensity": 3, "raman_active": false, "kinetic_energy": "S 45%, Sc 31%, Y 24%", "motion": "stretches Sc–S and Y–S"}, {"frequency_cm-1": 276, "symmetry": "Ag", "relative_intensity": null, "raman_active": true, "kinetic_energy": "S 100%", "motion": "stretches Sc–S"}, {"frequency_cm-1": 300, "symmetry": "Ag", "relative_intensity": null, "raman_active": true, "kinetic_energy": "S 100%", "motion": "stretches Y–S"}]}}, "ground_state": {"method": "r²SCAN", "program": "dft", "energy_above_hull_meV_per_atom": 45, "magnetic_order": "none"}, "notes_on_the_results": {"notes": ["No line or strength counts as a value, since the structure is unstable.", "The Born charges, as means over directions and each element's atoms, are 1.43 for Ag, 3.89 for Y, 4.02 for Sc and −2.69 for S. A line's dipole needn't follow from the mean Born charges, since their principal values run from 2.89 to 4.60 for Y, from 3.03 to 4.69 for Sc and from −3.16 to −2.15 for S.", "An imaginary frequency means that in r²SCAN the crystal would distort along that vibration. Moving the atoms along the vibration at 22i cm⁻¹ would lower the space group to Pm."]}, "run_times": {"this_property": ["r²SCAN DFPT Γ-point phonons, permittivity and Born charges with their ground state (8 atoms, 96 k-points, further k-points of its own for the field's response): 25 s on 16 vCPUs (AMD EPYC).", "r²SCAN DFPT Γ-point phonons with their ground state (8 atoms, 336 k-points): 51 s on 16 vCPUs (Intel Xeon).", "Together these used 20 vCPU-minutes."]}}